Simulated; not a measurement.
{"formula": "Al2SbAs", "space_group": "I-42d", "property": "quasiparticle band gap", "method": {"name": "G₀W₀ from r²SCAN, without phonons or spin–orbit coupling, but for the values that name the coupling", "program": "dft", "known_error": "In our tests on 16 semiconductors with heavy atoms, none an oxide, G₀W₀ from r²SCAN missed the measured band gap by 0.2 eV on average without spin–orbit coupling, and by 0.13 with it."}, "notes": ["For the gap with spin–orbit coupling, each band edge is moved as the coupling moves it in r²SCAN.", "The DFT code gives the quasiparticle levels, and our own scripts extrapolate them in plane waves and k-points and interpolate them onto a denser mesh of k-points.", "Coordinates of k are in the reciprocal axes of the conventional cell."], "caution": "Some of these results are doubtful; see the notes after them.", "structure": {"cell": {"a": 5.914, "c": 11.784}, "sites": [["Al", "8d", 0.2763, 0.25, 0.125], ["Sb", "4a", 0, 0, 0], ["As", "4b", 0, 0, 0.5]], "relaxed_in": "r²SCAN+rVV10", "starting_structure": "a calculated one from the Alexandria database"}, "values": {"band_gap_eV": 2.12, "gap_type": "direct, or nearly so", "valence_top_at": "Γ", "conduction_bottom_at": "Γ", "least_direct_gap_eV": 2.12, "numerical_error_eV": 0.06, "quasiparticle_weight_at_valence_top": 0.78, "quasiparticle_weight_at_conduction_bottom": 0.8, "gap_between_the_same_states_in_r²SCAN_eV": 1.56, "gap_between_the_same_states_with_bare_exchange_eV": 6.3, "band_gap_with_spin_orbit_eV": 1.99, "least_direct_gap_with_spin_orbit_eV": 1.99}, "ground_state": {"method": "r²SCAN+rVV10", "program": "dft", "energy_above_hull_meV_per_atom": 18, "band_gap_eV": 1.52, "band_gap_with_spin_orbit_eV": 1.38, "magnetic_order": "none"}, "notes_on_the_results": {"notes": ["G₀W₀ starts from r²SCAN without rVV10, whose gap on this structure is 1.56 eV.", "Other k-points, in another valley or along a flat band, lie so near an edge in energy that whether the gap is direct is too close to tell. Taken at face value, the conduction band is about as high at the zone-boundary point k = (0, 0, 1) as at Γ.", "On 64 k-points, with the screening and the empty bands cut off at 100 eV, G₀W₀'s gap is an unconverged 1.92 eV. Extrapolating the mesh, from 32 and 64 points, changes that by +0.02 eV. Extrapolating the basis, by runs with harder PAW files and cutoffs of up to 260 eV on a coarser mesh, and by a remainder that is fitted to higher cutoffs in small cells, changes it by +0.19 eV. The numerical error is about ±0.06 eV, mostly from the basis."]}, "run_times": {"this_property": ["G₀W₀@r²SCAN quasiparticle energies with their ground state, 5 runs (8 atoms): from 19 s (4 k-points, 504 bands, 100 eV screening cutoff) to 50 s (32 k-points, 504 bands, 100 eV screening cutoff) on 4 vCPUs (AMD EPYC), summing to 3.0 min.", "G₀W₀@r²SCAN quasiparticle energies with their ground state, 2 runs (8 atoms): 19 s (4 k-points, 2,020 bands, 260 eV screening cutoff) and 20 s (4×4×4 k-mesh, 504 bands, 100 eV screening cutoff) on 16 vCPUs (AMD EPYC).", "r²SCAN+rVV10 single point with band energies, 2 runs (8 atoms, 75 k-points): 8 s (bands at 6 k-points) and 20 s (bands at 4 k-points) on 4 vCPUs.", "r²SCAN single point, 2 runs (8 atoms): 6 s (75 k-points) and 6 s (200 k-points) on 4 vCPUs.", "r²SCAN single point with band energies, 2 runs (8 atoms, 75 k-points): 7 s (bands at 49 k-points) and 7 s (bands at 23 k-points) on 4 vCPUs.", "r²SCAN+SOC single point with band energies (8 atoms, 75 k-points, with a search for the band edges over many further k-points): 9 s on 16 vCPUs (AMD EPYC).", "Together these used 29 vCPU-minutes."]}}